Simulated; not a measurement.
{"formula": "La2PtO2", "space_group": "I4/mmm", "property": "orbital make-up of the electronic states", "method": {"name": "r²SCAN, with Löwdin's projections of the states", "program": "our DFT code", "known_error": "In our tests on 61 crystals, our DFT code and VASP agreed within 0.05 eV on a centre and 1 point on a share nine times in ten, but another choice of orbitals often changes a share by 10 to 60% of itself, and typically moves a centre by 0.1 eV, or by 0.3 for an early metal's d and 0.7 for a metal's p."}, "notes": ["Our DFT code projects the states on free atoms' orbitals, made orthogonal by Löwdin's method, and our own script averages over energy, so counts and shares are approximate.", "A shell's centre is the mean energy of the middle 80% of its filled states, over all its element's atoms, and its marks are the means around their 10% and 90% points. Its count includes its share of the bonds, so a formally empty shell has one too.", "What a shell has below the lowest energy that is counted, as in the 2s bands of N, O and F, is left out, so its count can be short.", "Energies are from the valence-band top, and states are counted down to −12 eV. A shell may have gaps between its marks, so its centre is a mean and needn't be a level. Weight in a distant band can pull a mark far out, and the centre too.", "The shares of the highest filled and the lowest empty state are means over any states that are degenerate with them. Those within 0.3 eV can differ, since a flatter band nearby can outweigh that state.", "The d shell of La is wide enough to take in part of the neighbours' states, so its weight in the filled states can be too high.", "The f shell of La is empty in the free atom, so its count is mixed in from other states, and its weight in the filled states depends much on the projection.", "r²SCAN puts the empty f levels of La too low, so their share of the lowest empty states can be too high.", "These states are calculated without spin–orbit coupling, which would split Pt 5d.", "The remaining notes are on the crystal's structure and ground state.", "In our tests on compounds of Rh, Ir, Pd, Pt or Au with oxygen or a halogen, the gap in r²SCAN was typically 30 to 50% narrower than HSE06's, which may itself be too wide.", "With spin–orbit coupling a gap in r²SCAN is usually too narrow, so it needn't be nearer the real one than the gap without."], "caution": "Some of these results are doubtful; see the notes after them.", "structure": {"cell": {"a": 3.958, "c": 12.81}, "sites": [["La", "4e", 0, 0, 0.3496], ["Pt", "2a", 0, 0, 0], ["O", "4d", 0, 0.5, 0.25]], "relaxed_in": "r²SCAN", "starting_structure": "a calculated one from the Alexandria database"}, "values": {"filled_shells": {"La 5d": {"electrons_per_atom": 1.3, "centre_eV": -2.98, "lower_mark_eV": -3.8, "upper_mark_eV": -1.1}, "La 4f": {"electrons_per_atom": 0.2, "centre_eV": -2.17, "lower_mark_eV": -3.6, "upper_mark_eV": -0.8}, "Pt 5d": {"electrons_per_atom": 9.3, "centre_eV": -0.99, "lower_mark_eV": -1.5, "upper_mark_eV": -0.6}, "O 2p": {"electrons_per_atom": 4.6, "centre_eV": -3.0, "lower_mark_eV": -3.8, "upper_mark_eV": -1.8}}, "shares_within_0.3_eV_of_the_valence_band_top_percent": {"Pt 5d": 75, "La 5d": 6, "O 2p": 2, "La 4f": 1, "the rest": 17}, "shares_within_0.3_eV_of_the_conduction_band_bottom_percent": {"La 5d": 47, "La 4f": 6, "O 2p": 5, "Pt 5d": 2, "the rest": 40}, "shares_of_the_highest_filled_state_percent": {"Pt 5d": 54, "La 5d": 10, "La 4f": 4, "O 2p": 2, "the rest": 30}, "shares_of_the_lowest_empty_state_percent": {"La 5d": 61, "La 4f": 6, "the rest": 33}}, "ground_state": {"method": "r²SCAN", "program": "our DFT code", "energy_above_hull_meV_per_atom": 94, "magnetic_order": "none"}, "notes_on_the_results": {"notes": ["The rest of the states lies in shells that aren't named, such as most elements' outer s, or in no orbital, as between the atoms. At the conduction-band bottom it is so large that the named shells are a poor description. Most metals' empty p shells aren't projected on, so their neighbours' counts and shares take in part of that weight."]}, "run_times": {"this_property": ["Our DFT code, r²SCAN single point with density of states (5 atoms, 7×7×7 k-mesh, 15×15×15 k-mesh for the density of states): 22 s on 4 vCPUs (AMD EPYC)."]}}